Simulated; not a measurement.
{"formula": "Cs3Rb3Te2Se4", "space_group": "P-62m", "property": "refractive index and optical absorption", "method": {"name": "r²SCAN+rVV10 by independent particles, moved to HSE06's gap, without excitons, local fields, phonons or spin–orbit coupling", "program": "dft", "known_error": "In our tests on 54 crystals with direct gaps over 1.2 eV, it missed the refractive index measured below the gap by 3% on average, while Abbe numbers were about a quarter too high, and absorption near the edge was often only half the measured."}, "notes": ["Local fields, which are strong in a molecule or a molecular ion, would lower the index most along its bonds, and can halve the birefringence. If p, d or f levels of Te form a band edge, spin–orbit coupling mixes them, which can brighten a weak or forbidden transition, though not one that parity forbids, and can shrink the spread between polarisations.", "The onsets share the error of HSE06's gap. In our tests on 150 semiconductors to which it gave 1 to 4 eV, HSE06 missed the measured gap by 0.3 eV on average, and was up to about 1 eV too narrow in ionic ones.", "The remaining notes are on the crystal's structure and ground state.", "Without spin–orbit coupling, a narrow gap in r²SCAN+rVV10 of a compound of Sb, Te, Hg or Tl can be too wide as well as too narrow.", "With spin–orbit coupling a gap in r²SCAN+rVV10 is usually too narrow, so it needn't be nearer the real one than the gap without."], "caution": "Some of these results are doubtful; see the notes after them.", "values": {"refractive_index_at_long_wavelengths": 1.96, "electronic_permittivity": 3.83, "refractive_index_at_589_nm": 2.08, "refractive_index_at_589_nm_by_polarisation": {"across c": 1.9, "along c": 2.41}, "birefringence_at_long_wavelengths": 0.389, "birefringence_at_589_nm": 0.517, "abbe_number": null, "onset_of_direct_absorption_at_1_per_μm_eV": 3.34, "onset_above_band_gap_eV": 1.89, "onset_of_direct_absorption_at_10_per_μm_eV": 3.37, "direct_absorption_at_589_nm_per_μm": 0.5, "efficiency_of_an_ideal_solar_cell_0.5_μm_thick_by_direct_absorption_percent": 7.4}, "structure": {"cell": {"a": 9.648, "c": 6.528}, "sites": [["Cs", "3f", 0.3693, 0, 0], ["Rb", "3g", 0.6694, 0, 0.5], ["Te", "2e", 0, 0, 0.2138], ["Se", "4h", "1/3", "2/3", 0.3153]], "relaxed_in": "r²SCAN+rVV10", "starting_structure": "a calculated one from the Open Quantum Materials Database"}, "ground_state": {"method": "r²SCAN+rVV10", "program": "dft", "energy_above_hull_meV_per_atom": 32, "magnetic_order": "none"}, "notes_on_the_results": {"notes": ["Every transition is moved up by 0.60 eV, which makes the least direct gap 1.70 eV, as in HSE06. The band gap in HSE06 is 1.45 eV, and without phonons nothing is absorbed between the two.", "The transition across r²SCAN+rVV10's least direct gap, at A, is forbidden or nearly so: its Kane energy 2|p|²/m is under 0.01 eV. The first transition at that point whose mean Kane energy is 1 eV or more lies 1.68 eV higher.", "Direct absorption that is under 1 per μm, but can still matter in a thick piece, begins at the least direct gap of 1.70 eV.", "Some polarisation reaches 1 per μm at 2.68 eV, and at 3.52 eV all of them do, a spread of 0.84 eV. By axis, it is first reached at 3.52 eV across c and 2.68 eV along c. In between, the strongest absorption falls back to 0.82 per μm, at 3.30 eV.", "Up to 9 eV, the mean ε₂, smoothed by 0.1 eV, has peaks of 3.7 at 3.5 eV and 6.6 at 6.1 eV.", "Light of 589 nm lies above the direct gap, so the index there is the real part of a complex one, which we haven't tested and which can change fast with the wavelength. The mean index rises by 0.0842 from 656 to 486 nm, for an Abbe number of 12.9, which doesn't count, since the crystal absorbs at or near those wavelengths.", "Sunlight (AM1.5G) offers 30.8 mA/cm² above the band gap of 1.45 eV, of which a film 500 nm thick on a mirror, with no reflection at its front, absorbs 7.3 by direct transitions. With only the radiative loss of a perfect absorber with that gap, a film's efficiency would be 7.4%.", "Spin–orbit coupling, which is left out, narrows the least direct gap by 0.06 eV, and may move the onsets by as much."]}, "run_times": {"this_property": ["HSE06 single point with band energies (12 atoms, 36 k-points, bands at 2 k-points): 24 s on 16 vCPUs (AMD EPYC).", "r²SCAN+rVV10 single point with independent-particle optics (12 atoms, 96 k-points, 162 bands, k·p interpolation between the k-points): 69 s on 4 vCPUs (AMD EPYC).", "r²SCAN+rVV10 single point with independent-particle optics (12 atoms, 96 k-points, 1 k-point for the optics, 23 empty bands): 29 s on 4 vCPUs (AMD EPYC).", "Together these used 13 vCPU-minutes."]}}